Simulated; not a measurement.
{"property": "migration barrier of a dopant or an impurity", "host": "Al2O3", "host_structure": "θ-phase", "guest": "La", "defect": "interstitial La", "charge": 3, "unpaired_electrons": 0, "choice_of_charge": "Only this charge was tried. It needn't be the stable one at a given Fermi level.", "definition": "The highest point of the lowest path that was found on which the guest can travel without end in at least one direction, counted from the defect's lowest form (a form is a relaxed local minimum), at a fixed charge and spin. As for diffusion in equilibrium, the path needn't pass through that form, though a guest that starts there has to get out of it first. The guest may take a host atom's site while that atom stays beside it (within 3.3 Å for the lowest form, unless the path has a lower one, and about 4.7 Å on the way, or 0.3 Å more in the larger cell). It leaves out the energy to form the defect, and any trapping at others.", "method": "Plane-wave PAW DFT in our DFT code, on the host's r²SCAN lattice, with the supercell fixed and all atoms free. Forms were relaxed from many starts and joined by climbing-image elastic bands, in r²SCAN at 420 eV, in 100 sites with one mean-value k-point. The search then went on from its low forms and hops in 240 sites with the Γ point. In all it took 185 relaxations and 167 bands in r²SCAN. r²SCAN's barrier is from single points on the deciding structures, at 520 eV with one mean-value k-point. HSE06's adds to each of those the change from r²SCAN to HSE06 in the 100-site cell, where both relaxed the forms and the bands. HSE06 had no search of its own. The barrier has no spin polarisation. Single points at 420 eV, with the searches' k-points, then tested the lowest form and the highest saddle against r²SCAN's triplet and, if that lay under 2.5 eV above, against a start with opposite spins. Warnings about magnetism can come from those. A charged cell has a uniform background, and no correction, which would nearly cancel in a barrier. There is no zero-point, thermal, spin–orbit or added dispersion term.", "known_errors": "Against measured barriers of interstitials, r²SCAN missed 13 in covalent semiconductors, mostly silicon, by 0.11 eV on average (at worst 0.75 too low); 5 of H, Li and He in TiO₂, SnO₂ and In₂O₃ by 0.42 eV on average (at worst 1.15 too low); and 10 loosely measured ones, most in nitrides, by 0.43 eV on average (at worst 1.15 too low). HSE06 did about as well. None was of a halogen or in HfO₂, ZrO₂ or Al₂O₃, and a measured barrier can include trapping or be along a harder direction. The search can miss a lower form or path. A second one, with other random starts and twice the effort, moved 3 of 97 barriers by over 0.1 eV. VASP, on the same structures, came within 0.02 eV of 18 r²SCAN barriers of closed-shell defects in hosts with a gap, on average, and 0.11 at worst.", "migration_barrier_eV": {"r2SCAN": 1.62, "HSE06": 1.49}, "r2SCAN_barrier_is_for_travel": "along [0 1 0]", "directions": {"about": "These are r²SCAN's as relaxed, and those by extent count from form A. Directions and planes are in the conventional cell, and stand for their equivalents, which together may span more dimensions than one path does. All but the lowest had a lighter search, and so are upper bounds.", "r2SCAN_barriers_by_extent_of_travel_eV": {"along [0 1 0]": 1.62, "within the (2 0 -1) plane": 2.71, "in all three dimensions": 3.34}, "if_it_never_rests_on_a_host_site": {"r2SCAN_barrier_eV": 1.03, "from_a_form_whose_r2SCAN_energy_is_eV": 0.58, "which_is": "La 0.9 Å from a site of Al, with a displaced Al atom 2.7 Å from it. Nearest to the guest are 1 O at 2.08 Å and 5 O at 2.30 to 2.52 Å."}}, "path": {"about": "Structures and energies here are r²SCAN's as relaxed, before the final single points, and energies count from form A. A letter stands for all of a form's copies by symmetry, and a hop may be taken either way. Up to five of the lowest forms are listed, with those on the path. Other atoms than those named may lie well off their sites.", "forms": {"A": {"r2SCAN_energy_eV": 0.0, "is": "La 0.4 Å from a site of Al, with a displaced Al atom 3.1 Å from it. Nearest to the guest are 6 O at 2.19 to 2.46 Å and 1 O at 2.68 Å."}, "B": {"r2SCAN_energy_eV": 0.13, "is": "La 0.5 Å from a site of Al, with a displaced Al atom 3.1 Å from it. Nearest to the guest are 7 O at 2.19 to 2.67 Å."}, "C": {"r2SCAN_energy_eV": 0.27, "is": "La 0.5 Å from a site of Al, with a displaced Al atom 2.9 Å from it. Nearest to the guest are 6 O at 2.23 to 2.42 Å and 1 O at 2.70 Å."}, "D": {"r2SCAN_energy_eV": 0.31, "is": "La 0.5 Å from a site of Al, with a displaced Al atom 3.0 Å from it. Nearest to the guest are 6 O at 2.24 to 2.46 Å and 1 O at 2.70 Å."}, "E": {"r2SCAN_energy_eV": 0.39, "is": "La 0.4 Å from a site of Al, with a displaced Al atom 2.8 Å from it. Nearest to the guest are 6 O at 2.25 to 2.40 Å."}, "F": {"r2SCAN_energy_eV": 0.84, "is": "La between the sites, with a displaced Al atom 2.9 Å from it. Nearest to the guest are 6 O at 2.18 to 2.45 Å."}, "G": {"r2SCAN_energy_eV": 1.07, "is": "La between the sites, with a displaced Al atom 2.8 Å from it. Nearest to the guest are 5 O at 2.10 to 2.57 Å."}, "H": {"r2SCAN_energy_eV": 1.17, "is": "La between the sites, with a displaced Al atom 2.8 Å from it. Nearest to the guest are 4 O at 2.08 to 2.36 Å and 1 O at 2.58 Å."}}, "hops": [{"hop": 1, "between": ["G", "F"], "largest_moves": "Al by 1.6 Å, Al by 1.0 Å and La by 1.0 Å", "r2SCAN_energies_along_it_eV": [1.07, 1.62, 1.15, 0.89, 0.92, 0.84], "is_the_highest": true}, {"hop": 2, "between": ["G", "H"], "largest_moves": "La by 1.0 Å", "r2SCAN_energies_along_it_eV": [1.07, 1.17, 1.29, 1.21, 1.17]}, {"hop": 3, "between": ["H", "G"], "largest_moves": "Al by 0.6 Å and O by 0.6 Å", "r2SCAN_energies_along_it_eV": [1.17, 1.25, 1.2, 1.12, 1.07]}, {"hop": 4, "between": ["F", "F"], "largest_moves": "Al by 0.8 Å and Al by 0.8 Å", "r2SCAN_energies_along_it_eV": [0.84, 0.88, 0.89, 0.88, 0.84]}], "a_sequence_of_hops_that_repeats": [1, 2, 3, 1, 4], "at_the_highest_saddle": "Nearest to the guest are 4 O at 2.10 to 2.33 Å and 1 O at 2.58 Å.", "r2SCAN_top_of_the_lowest_path_found_that_passes_through_A_as_relaxed_eV": 2.44}, "r2SCAN_as_relaxed_by_sites_in_the_supercell_eV": {"100": 1.7, "240": 1.62, "100, for the larger cell's form and saddle": 1.44}, "structures": {"about": "The cells are the host's r²SCAN ones. The atoms are those within 4.5 Å of the guest, in Å from it, as r²SCAN relaxed them. The saddle needn't lie beside the lowest form.", "space_group": "C2/m (12)", "conventional_cell_ang": [[11.807, 0.0, 0.0], [0.0, 2.909, 0.0], [-1.365, 0.0, 5.451]], "supercell_ang": [[2.729, 8.728, -10.903], [2.729, -8.728, -10.903], [-13.171, 0.0, 5.451]], "lowest_form": ["La 0.00 0.00 0.00", "O -0.63 -1.86 0.97", "O -0.61 1.93 0.93", "O 2.31 0.26 -0.03", "O -0.02 -1.54 -1.86", "O -2.17 0.06 -1.12", "O 0.20 1.68 -1.78", "O 0.79 0.04 2.56", "Al -0.07 -1.53 2.61", "Al -0.06 1.63 2.57", "Al -0.16 -3.01 -0.41", "Al 2.07 1.63 -1.55", "Al -0.13 3.12 -0.36", "Al 2.85 -1.43 0.22", "O 1.72 -2.77 -0.07", "Al -1.83 -1.49 -2.37", "O 1.75 2.88 -0.18", "Al -3.39 0.04 0.22", "O -2.84 0.05 1.89", "O 2.26 0.12 -2.60", "Al -2.20 1.52 -2.21", "Al 1.35 -1.35 -3.01", "O -2.00 -2.90 -1.05", "O -2.01 2.97 -1.08", "O -1.36 0.26 -3.55", "Al -0.06 1.56 -3.50", "O 3.05 -1.39 1.95", "Al 3.69 1.31 0.56", "O 3.08 1.53 2.12", "Al 2.70 0.04 3.14", "O 0.93 -2.93 2.80", "O 0.92 3.04 2.80", "O -1.38 -1.41 3.75", "O -1.37 1.52 3.73", "Al -3.27 -2.88 0.23", "O 4.02 -1.43 -1.11", "O 3.97 1.59 -1.20", "Al -3.29 2.99 0.24", "O -4.23 -1.44 -0.09", "O -4.21 1.54 -0.12"], "highest_saddle": ["La 0.00 0.00 0.00", "O 0.52 0.79 -1.88", "O -1.03 0.83 1.74", "O 2.06 -0.82 0.28", "O -2.19 -0.64 -0.46", "O 0.25 -2.08 -1.50", "O -0.79 -2.11 1.43", "O 1.76 2.03 0.18", "Al 2.37 0.81 -1.24", "Al -2.59 0.76 0.88", "Al -1.71 -2.28 -0.05", "O -2.10 2.02 -0.42", "Al -1.15 -0.73 2.82", "Al 0.46 -0.73 -3.04", "Al 2.30 -0.80 2.06", "Al 2.10 -2.28 -0.94", "O 0.83 -0.71 3.12", "O 2.35 -0.76 -2.32", "O -1.41 -0.73 -3.20", "Al 2.20 2.14 1.92", "Al -1.10 3.48 -0.28", "O -2.92 -0.65 2.13", "Al -0.88 2.25 2.78", "Al 0.42 2.18 -3.04", "O 0.23 3.56 -1.53", "O -0.75 3.54 1.47", "O 3.13 0.71 2.26", "O 0.90 2.15 3.19", "O 2.35 2.28 -2.35", "O 1.76 -3.68 0.23", "O -1.43 2.17 -3.22", "Al -3.92 -0.79 -1.08", "O 4.03 0.72 -0.63", "Al 2.05 3.63 -0.94", "Al -2.36 0.72 -3.52", "O -1.13 0.73 4.08", "O -4.26 0.66 0.11", "O 0.78 0.72 -4.20", "O -3.34 1.97 2.03", "O -2.07 -3.81 -0.66", "O -3.71 0.70 -2.33", "O 3.13 -2.28 2.28"]}, "warnings_in_any_run_including_those_set_aside": {"cutoff_below_recommended": "The cutoff of 420 eV is below the recommended 500 eV.", "neb_end_point": "The last end point is at least 0.734 eV higher than another geometry on the same side of the energy maximum, so the barrier from this end point is underestimated.", "lost_moment": "An atom or the cell lost its initial magnetic moment."}, "run_times": ["a first look at one charge, with several r²SCAN relaxations side by side, in our DFT code (101 atoms): 209 s on 16 vCPUs (AMD EPYC).", "a stretch of the search, which is many r²SCAN relaxations and elastic bands, in our DFT code, 3 runs (101 to 241 atoms): 3,128 to 6,123 s each on 16 vCPUs (AMD EPYC).", "r²SCAN single point, in our DFT code, 2 runs (101 atoms): 17 to 19 s each on 16 vCPUs (AMD EPYC).", "r²SCAN single point, at the higher cutoff and on the finer mesh, in our DFT code, 6 runs (241 atoms): 31 to 41 s each on 16 vCPUs (AMD EPYC).", "relaxations in r²SCAN and then in HSE06, in our DFT code, 2 runs (101 atoms): 53 to 63 s each on 16 vCPUs (AMD EPYC).", "elastic bands in r²SCAN and then in HSE06, with their ends' relaxations, in our DFT code, 4 runs (101 atoms): 213 to 345 s each on 16 vCPUs (AMD EPYC).", "HSE06 single point, in our DFT code (101 atoms): 39 s on 16 vCPUs (AMD EPYC).", "r²SCAN single points that test a closed shell against spin-polarised states, in our DFT code, 3 runs (101 to 241 atoms): 44 to 98 s each on 16 vCPUs (AMD EPYC)."]}